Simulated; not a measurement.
{"formula": "Ba2SrO3", "space_group": "Immm", "property": "point defect", "of": {"defect": "K on Ba's site"}, "method": {"name": "HSE06 supercell at one k-point, with the atoms held where r²SCAN left them after a search in PBEsol, and corrected for its size", "program": "VASP 6.6.1, with our DFT code for the band gap and the permittivities, and pydefect 0.10.1 for the correction", "known_error": "Only two deep acceptors' levels were checked, which were 0.06 and 0.13 eV deeper than measured; it binds localised holes less deeply than our study in r²SCAN, by up to 2 eV in the widest gaps."}, "notes": ["Charges from +1 to −1 were calculated, in a supercell of 54 atoms whose images lie 11.4 Å apart. There, at one mean-value k-point, away from Γ, VASP relaxed ten defect structures with PBEsol, and then, with r²SCAN, the best at each charge that the defect held. A relaxation stops, often at its first step in the second functional, once it is predicted to gain under 4 meV more in the first or 8 meV in the second, and that gain is counted. One that runs out of steps may have up to 50 meV left. The size correction (after Kumagai and Oba) uses a static permittivity of 35 to 44 by axis.", "Only the nearest neighbours are listed, so longer bonds may be left out.", "The remaining notes are on the crystal's structure and ground state.", "The gap in r²SCAN is typically 20 to 30% too narrow, by our tests."], "caution": "Some of these results are doubtful; see the notes after them.", "structure": {"cell": {"a": 3.813, "b": 5.417, "c": 11.556}, "sites": [["Ba", "4i", 0, 0, 0.3346], ["Sr", "2a", 0, 0, 0], ["O", "2d", 0.5, 0, 0.5], ["O", "4j", 0.5, 0, 0.154]], "relaxed_in": "r²SCAN", "starting_structure": "a calculated one from the Alexandria database"}, "values": {"host_band_gap_eV": 3.54, "stable_charges": [0, -1], "further_charges_may_be_stable": true, "transition_levels": [{"charges": "0/-1", "above_valence_band_eV": null, "below_conduction_band_eV": null}]}, "ground_state": {"method": "r²SCAN", "program": "our DFT code", "energy_above_hull_meV_per_atom": 21, "magnetic_order": "none"}, "notes_on_the_results": {"notes": ["VASP then ran HSE06 on two of the defect's structures and on the perfect cell, with the atoms held. Those are the states that were stable in r²SCAN or might become so, and the hybrid hasn't tested any other charge. The valence-band top is the perfect cell's highest level, moved by r²SCAN's step from its k-point to the true top, and the gap of 3.5 eV is HSE06's by our DFT code.", "As the Fermi level rises through the gap, the defect's charge goes from 0 to −1. (0/−1) isn't settled: at a charge of 0, the study in r²SCAN, with self-interaction taken out, traps its hole, and the hybrid binds it less than that study does, and by under 0.6 eV if at all, on a structure from that study. It isn't known whether the defect can turn positive.", "Counting from the valence-band top, the study from r²SCAN's energies, in the same gap, has (0/−1) at 0.41 eV. That study's energy at a charge of 0 isn't plain r²SCAN's, whose self-interaction tends to spread a carrier. The trapped hole's energy is taken from its orbital, as calculated in the same structure without that carrier.", "At a charge of −1, it has 6 O at 2.79 to 2.93 Å, where Ba had 6 O at 2.70 to 2.83 Å.", "With self-interaction taken out, the study in r²SCAN traps a hole 0.41 eV from the valence-band top, at a charge of 0. Methods can differ by half an eV or more on such a carrier, even on one structure.", "These further numbers aren't settled. A state at a charge of 0 isn't counted, since a carrier is bound less than in r²SCAN with its self-interaction taken out. If it is counted, then by HSE06's own states, at 0 and −1, (0/−1) lies 0.09 eV above the valence-band top.", "No starting structure put a second hole into the first one's distortion, so a state with two may lie lower than any here, which would deepen its level or add one.", "HSE06 often makes so wide a gap too narrow, by a few tenths of an eV or, in the widest, by over 2 eV, so levels may lie further from one edge or both than is given, and one just inside the true gap may be missed.", "Another form of this crystal is 2 meV per atom lower, so this one may be unstable to a distortion that this supercell can't hold."]}, "run_times": {"this_property": ["Our DFT code, r²SCAN single point (6 atoms, 72 k-points): 7 s on 4 vCPUs (AMD EPYC).", "Our DFT code, HSE06 single point (6 atoms, 72 k-points): 13 s on 16 vCPUs (AMD EPYC).", "Our DFT code, r²SCAN single point with band energies (6 atoms, 144 k-points, bands at 4 k-points): 7 s on 4 vCPUs (AMD EPYC).", "Our DFT code, r²SCAN DFPT Γ-point phonons, permittivity and Born charges with their ground state (6 atoms, 128 k-points, further k-points of its own for the field's response): 13 s on 16 vCPUs (AMD EPYC).", "pydefect, finite-size charge corrections, 14 runs: 2 s each on 4 vCPUs, summing to 28 s.", "Its runs, timed or not, include those on the perfect crystal, and the semilocal search for the defect's structures."]}}